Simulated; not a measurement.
{"formula": "La2Ir4AgGe3", "space_group": "P-4m2", "property": "Mössbauer parameters", "of": {"nucleus": "193Ir"}, "method": {"name": "r²SCAN", "program": "dft", "known_error": "These runs use's own PAW data, which differ from the ground state's."}, "notes": ["Spin–orbit coupling is left out, which can move the gradients at and beside Ir. In our tests it moved some heavy elements' by next to nothing, and Bi's in Bi₂Se₃ by over half."], "structure": {"cell": {"a": 4.228, "c": 10.66}, "sites": [["La", "2g", 0, 0.5, 0.2519], ["Ir", "1a", 0, 0, 0], ["Ir", "1b", 0.5, 0.5, 0], ["Ir", "2g", 0, 0.5, 0.6481], ["Ag", "1c", 0.5, 0.5, 0.5], ["Ge", "1d", 0, 0, 0.5], ["Ge", "2g", 0, 0.5, 0.8767]], "relaxed_in": "r²SCAN", "starting_structure": "a calculated one from the Alexandria database"}, "values": {"sites": {"Ir1": {"isomer_shift_mm_per_s": -0.46, "quadrupole_splitting_mm_per_s": 1.5, "Vzz_1e21_V_per_m2": 9.7, "asymmetry": 0, "Vzz_axis": "along c"}, "Ir2": {"isomer_shift_mm_per_s": -0.51, "quadrupole_splitting_mm_per_s": 1.46, "Vzz_1e21_V_per_m2": 9.45, "asymmetry": 0, "Vzz_axis": "along c"}, "Ir3": {"isomer_shift_mm_per_s": 0.82, "quadrupole_splitting_mm_per_s": -2.57, "Vzz_1e21_V_per_m2": -15.5, "asymmetry": 0.68, "Vzz_axis": "along c (towards a neighbouring Ge)"}}, "mean_isomer_shift_mm_per_s": 0.17}, "ground_state": {"method": "r²SCAN", "program": "dft", "energy_above_hull_meV_per_atom": 88, "magnetic_order": "none"}, "notes_on_the_results": {"notes": ["The parameters are for atoms at rest. Velocities are for the γ ray of 73 keV. The splitting has the sign of eQVzz, for the ground level's tabulated quadrupole moment Q of +751 mb (Stone, IAEA, INDC(NDS)-0833, 2021). A site's number counts its element's sites in the structure's order.", "By Löwdin's projections in the DFT code, Ir1's d orbitals hold 8.08 electrons, and dxy + dx²−y² − (dxz + dyz)/2 − dz² is −0.18, with z along the axis of Vzz; Ir2's d orbitals hold 8.09 electrons, and dxy + dx²−y² − (dxz + dyz)/2 − dz² is −0.20, with z along the axis of Vzz; Ir3's d orbitals hold 8.20 electrons, and dxy + dx²−y² − (dxz + dyz)/2 − dz² is +0.11, with z along the axis of Vzz. These counts move charge from anions to cations, so they compare only between sites with like neighbours, and to about 0.03 electron. A positive imbalance makes Vzz more positive, but uneven p orbitals, which aren't counted, often outweigh it.", "The isomer shift is against Ir metal, from the density at the nucleus by a straight line that is fitted to the measured shifts of 7 sites. So few sites make the known error itself unsure, and five of them are complex ions, which we calculated in salts of our own choice."]}, "run_times": {"this_property": ["r²SCAN single point with electric field gradients (10 atoms, 2,000 k-points): 5.3 min on 4 vCPUs (Intel Xeon).", "r²SCAN single point with electric field gradients on a coarser k-mesh as a check (10 atoms, 968 k-points): 1.7 min on 4 vCPUs (Intel Xeon).", "r²SCAN single point (10 atoms, 432 k-points): 40 s on 4 vCPUs (Intel Xeon).", "Together these used 31 vCPU-minutes."]}}